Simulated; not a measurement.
{"formula": "C16H32Cl2Ga2N2O2", "space_group": "P-1", "property": "Bader charges", "method": {"name": "r²SCAN+rVV10, with Bader's analysis of the density", "program": "our DFT code", "known_error": "In our tests on over 100 crystals, our DFT code's and VASP's mean charges of an element differed by 0.01 e in the median, and by about 0.3 e at most, in perchlorates, where our DFT code's match a calculation with all the electrons."}, "notes": ["Sites are numbered by element in the order of the structure's list, and are given only where an element's atoms differ by 0.05 e or more.", "A Bader charge is not an oxidation state: in a salt it's usually smaller, and in an alloy it also counts how the atoms share the space.", "Our own script averages the atoms' charges, and gives any maximum of the density on a bond between two like atoms of a non-metal or metalloid to those atoms.", "The remaining notes are on the crystal's structure and ground state.", "In a crystal of molecules, the gap in r²SCAN+rVV10 was typically 35 to 45% narrower than by G₀W₀ in our tests."], "values": {"mean_charges_e": {"N": -1.31, "H": 0.07, "Ga": 1.48, "C": 0.09, "O": -1.27, "Cl": -0.7}, "charges_of_unlike_sites_e": {"H1": 0.04, "H2": 0.07, "H3": 0.07, "H4": 0.02, "H5": 0.06, "H6": 0.5, "H7": 0.01, "H8": 0.01, "H9": 0.04, "H10": 0.06, "H11": 0.08, "H12": 0.0, "H13": 0.01, "H14": 0.01, "H15": 0.06, "H16": 0.07, "C1": -0.01, "C2": 0.37, "C3": 0.57, "C4": 0.75, "C5": -0.05, "C6": -0.45, "C7": -0.03, "C8": -0.44}, "mean_basin_volumes_Å3": {"N": 13.1, "H": 6.5, "Ga": 12.3, "C": 10.2, "O": 15.2, "Cl": 34.8}}, "structure": {"cell": {"a": 6.752, "b": 7.148, "c": 11.464, "alpha": 81.4, "beta": 87.57, "gamma": 76.3}, "sites": [["N", "2i", 0.071, 0.2333, 0.439], ["H", "2i", 0.0595, 0.7699, 0.1214], ["H", "2i", 0.0849, 0.8617, 0.4103], ["H", "2i", 0.1374, 0.3417, 0.7211], ["H", "2i", 0.1448, 0.271, 0.0624], ["H", "2i", 0.1739, 0.0181, 0.5769], ["H", "2i", 0.2119, 0.2145, 0.4005], ["H", "2i", 0.1565, 0.839, 0.7532], ["H", "2i", 0.1539, 0.8657, 0.9034], ["H", "2i", 0.2602, 0.5906, 0.0698], ["H", "2i", 0.2778, 0.5609, 0.462], ["H", "2i", 0.3135, 0.7341, 0.1717], ["H", "2i", 0.3515, 0.2625, 0.9606], ["H", "2i", 0.2307, 0.6317, 0.8604], ["H", "2i", 0.2954, 0.0449, 0.0329], ["H", "2i", 0.3426, 0.7006, 0.5617], ["H", "2i", 0.3726, 0.4463, 0.6031], ["Ga", "2i", 0.4822, 0.1857, 0.1745], ["C", "2i", 0.0165, 0.4682, 0.6935], ["C", "2i", 0.0325, 0.0792, 0.528], ["C", "2i", 0.0652, 0.6076, 0.6036], ["C", "2i", 0.1688, 0.5122, 0.2464], ["C", "2i", 0.1997, 0.6616, 0.1462], ["C", "2i", 0.2999, 0.1929, 0.0441], ["C", "2i", 0.2768, 0.5768, 0.5554], ["C", "2i", 0.2371, 0.784, 0.8362], ["O", "2i", 0.3205, 0.3664, 0.2763], ["Cl", "2i", 0.4772, 0.9236, 0.316]], "relaxed_in": "r²SCAN+rVV10", "starting_structure": "a measured one from the Crystallography Open Database"}, "ground_state": {"method": "r²SCAN+rVV10", "program": "our DFT code", "energy_above_hull_meV_per_atom": 143, "magnetic_order": "none"}, "notes_on_the_results": {"notes": ["The remaining notes are on the crystal's structure and ground state.", "Its volume ends 7% smaller than in the measured structure from which it began. The calculation leaves out thermal and zero-point expansion."]}, "run_times": {"this_property": ["Our DFT code, r²SCAN+rVV10 single point with Bader charges (56 atoms, 90 k-points): 37 s on 16 vCPUs (AMD EPYC)."]}}